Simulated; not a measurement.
{"formula": "Cs2VPoSe2", "space_group": "C2/m", "property": "electric field gradients and quadrupole couplings", "method": {"name": "r²SCAN+rVV10", "program": "dft", "known_error": "In our tests on 74 crystals, none a known magnet or with a U, 83 quadrupole couplings lay typically 10% from the measured ones, but small ones can be far off, and in four salts with nearly degenerate d orbitals Fe's Mössbauer splittings were mostly 1.6 to 3 times too large."}, "notes": ["The gradients are for atoms at rest. Vzz is the tensor's principal value of largest size. A coupling is the size of eQVzz/h, for the isotope's tabulated quadrupole moment Q (Stone, IAEA, INDC(NDS)-0833, 2021). A site's number counts its element's sites in the structure's order.", "Spin–orbit coupling is left out, which can move the gradients at and beside Po. In our tests it moved some heavy elements' by next to nothing, and Bi's in Bi₂Se₃ by over half.", "We haven't compared a gradient at Po with measurement, so the known error doesn't cover it.", "The gradients are those of the magnetic state, whose order, uneven filling of the orbitals or slight distortion can give a site a gradient or an asymmetry that the structure's symmetry forbids. Where it makes a site's atoms differ, the largest is given. An NQR line leaves out the hyperfine field of that order, which would split it.", "The remaining notes are on the crystal's structure and ground state.", "Nearly all the compounds of Po from which the hull is built are copies of like elements' compounds, so a missing competing phase is likelier than usual.", "Without a U, the gap in r²SCAN+rVV10 of a compound with moments on an open d shell can be several times too narrow.", "r²SCAN+rVV10 can choose the wrong magnetic order, or give one to a crystal that really has none."], "caution": "The crystal's structure or ground state is in some doubt; see the notes after the results.", "structure": {"cell": {"a": 14.414, "b": 7.621, "c": 10.514, "beta": 125.01}, "sites": [["Cs", "4i", 0.0732, 0, 0.3535], ["Cs", "4i", 0.269, 0, 0.1553], ["V", "4i", 0.3988, 0, 0.8435], ["Po", "4i", 0.4021, 0, 0.6002], ["Se", "4g", 0, 0.2528, 0], ["Se", "4i", 0.2183, 0, 0.776]], "relaxed_in": "r²SCAN+rVV10", "starting_structure": "a guess, made by putting other elements into another crystal's structure, with its cell estimated from like compounds, by learned potentials and a fit to DFT's volumes"}, "values": {"sites": {"Cs1": {"Vzz_1e21_V_per_m2": 5.18, "asymmetry": 0.31, "isotope": "133Cs", "quadrupole_coupling_size_MHz": 0.43, "highest_NQR_line_MHz": 0.091}, "Cs2": {"Vzz_1e21_V_per_m2": -2.1, "asymmetry": 0.72, "isotope": "133Cs", "quadrupole_coupling_size_MHz": 0.174, "highest_NQR_line_MHz": 0.035}, "V": {"Vzz_1e21_V_per_m2": 6.29, "asymmetry": 0.61, "Vzz_axis": "at 39° to its shortest bond (to Se)", "isotope": "51V", "quadrupole_coupling_size_MHz": 7.91, "highest_NQR_line_MHz": 1.63}, "Po": {"Vzz_1e21_V_per_m2": -18.5, "asymmetry": 0.53}, "Se1": {"Vzz_1e21_V_per_m2": -2.3, "asymmetry": 0.35}, "Se2": {"Vzz_1e21_V_per_m2": 3.78, "asymmetry": 0.67}}}, "ground_state": {"method": "r²SCAN+rVV10", "program": "dft", "energy_above_hull_meV_per_atom": 60, "magnetic_order": "antiferromagnetic"}, "notes_on_the_results": {"notes": ["By Löwdin's projections, V's d orbitals hold 3.77 electrons, and dxy + dx²−y² − (dxz + dyz)/2 − dz² is +0.39, with z along the axis of Vzz. These counts move charge from anions to cations, so they compare only between sites with like neighbours, and to about 0.03 electron. A positive imbalance makes Vzz more positive, but uneven p orbitals, which aren't counted, often outweigh it.", "The remaining notes are on the crystal's structure and ground state.", "The ground state's band edges weren't searched for again with spin–orbit coupling, so its gap with that may be too wide."]}, "run_times": {"this_property": ["r²SCAN+rVV10 single point with electric field gradients (24 atoms, 54 k-points, spin-polarised): 10 min on 16 vCPUs (Intel Xeon).", "r²SCAN+rVV10 single point (24 atoms, 54 k-points, spin-polarised): 8.8 min on 16 vCPUs (Intel Xeon).", "Together these used 5.1 vCPU-hours."]}}